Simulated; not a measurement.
{"formula": "NaAg5Cl12", "space_group": "P-1", "property": "refractive index and optical absorption", "method": {"name": "r²SCAN+rVV10 by independent particles, moved to HSE06's gap, without excitons, local fields, phonons or spin–orbit coupling", "program": "dft", "known_error": "We have no test on magnets, and in our tests on 54 other crystals with direct gaps over 1.2 eV, it missed the refractive index measured below the gap by 3% on average."}, "notes": ["The onsets share the error of HSE06's gap. We have no test on such magnets, and in our tests on 44 magnetic insulators of 3d metals HSE06 missed the measured gap by 0.7 eV on average.", "The remaining notes are on the crystal's structure and ground state.", "Without a U, the gap in r²SCAN+rVV10 of a compound with moments on an open d shell can be several times too narrow.", "r²SCAN+rVV10 can choose the wrong magnetic order, or give one to a crystal that really has none."], "caution": "Some of these results are doubtful; see the notes after them.", "values": {"refractive_index_at_long_wavelengths": 3.0, "electronic_permittivity": 9.02, "refractive_index_at_589_nm": 2.42, "refractive_index_at_589_nm_by_polarisation": {"at 56° from a": 2.0, "nearly perpendicular to the ab plane": 2.33, "at 33° from b": 2.86}, "birefringence_at_long_wavelengths": 1.74, "birefringence_at_589_nm": 0.861, "abbe_number": null, "onset_of_direct_absorption_at_1_per_μm_eV": 0.67, "onset_above_band_gap_eV": 0.02, "onset_of_direct_absorption_at_10_per_μm_eV": 0.68, "direct_absorption_at_589_nm_per_μm": 16, "efficiency_of_an_ideal_solar_cell_0.5_μm_thick_by_direct_absorption_percent": 21.3}, "structure": {"cell": {"a": 6.488, "b": 6.478, "c": 11.474, "alpha": 84.67, "beta": 79.44, "gamma": 66.66}, "sites": [["Na", "1a", 0, 0, 0], ["Ag", "1f", 0.5, 0, 0.5], ["Ag", "2i", 0.1653, 0.6691, 0.5044], ["Ag", "2i", 0.3315, 0.3318, 1], ["Cl", "2i", 0.0956, 0.3228, 0.8679], ["Cl", "2i", 0.1665, 0.3846, 0.3753], ["Cl", "2i", 0.1688, 0.955, 0.6299], ["Cl", "2i", 0.2754, 0.0495, 0.1316], ["Cl", "2i", 0.4102, 0.6312, 0.882], ["Cl", "2i", 0.4899, 0.7149, 0.375]], "relaxed_in": "r²SCAN+rVV10", "starting_structure": "a calculated one from the Alexandria database"}, "ground_state": {"method": "r²SCAN+rVV10", "program": "dft", "energy_above_hull_meV_per_atom": 29, "magnetic_order": "antiferromagnetic", "kind_of_order_is_decided_in_this_method": false}, "notes_on_the_results": {"notes": ["Every transition is moved up by 0.42 eV, which makes the least direct gap 0.67 eV, as in HSE06. The band gap in HSE06 is 0.65 eV, and without phonons nothing is absorbed between the two. The calculated cell, of 36 atoms, is nearly 6 copies of a smaller one, whose bands it folds together, so the least direct gap here may be an indirect gap of that smaller cell.", "The transition across r²SCAN+rVV10's least direct gap is weak: its Kane energy 2|p|²/m is 0.06 eV, as a mean over polarisations. No transition at that point up to 3.0 eV higher has a mean Kane energy of 1 eV. But absorption is strong just above that gap, so the transition across the least direct gap doesn't describe the edge.", "Some polarisation reaches 1 per μm at 0.67 eV, and at 0.82 eV all of them do, a spread of 0.15 eV. The first polarisation lies at 33° from a and the last at 55° from b, 89° apart.", "Up to 8 eV, the mean ε₂, smoothed by 0.1 eV, has a peak of 6.2 at 3.0 eV.", "Light of 589 nm lies above the direct gap, so the index there is the real part of a complex one, which we haven't tested and which can change fast with the wavelength. The mean index doesn't rise from 656 nm to 486, where it is 2.32 and 2.30, so it has no Abbe number.", "Sunlight (AM1.5G) offers 61.1 mA/cm² above the band gap of 0.65 eV, of which a film 500 nm thick on a mirror, with no reflection at its front, absorbs 60.8. With only the radiative loss of a perfect absorber with that gap, a film's efficiency would be 21.3%. That is as uncertain as the absorption near the edge.", "The shift exceeds the gap that it corrects, so the strength of the absorption near the edge is uncertain. Where that absorption is strong, the index is uncertain too, even at long wavelengths. In a magnet one shift for all transitions is crude, and those within an ion's own shell, which colour many such crystals, are missing. Local fields would lower the index and the absorption most for light polarised perpendicular to its layers. In our tests on four layered semiconductors, that index less the one within the layers was 0.2 to 0.6 too high, so a large birefringence may be half the real one, and a small one many times too small or of the wrong sign.", "The remaining notes are on the crystal's structure and ground state.", "The magnetic order is undecided, since the lowest states are too close to rank with confidence.", "The gap depends on the order: in r²SCAN+rVV10 and on the same k-points, another state, with a net moment of 2.0 μB per formula unit, has no gap."]}, "run_times": {"this_property": ["HSE06 single point with band energies, 3 runs (36 atoms, 8 k-points, spin-polarised): from 2.8 min (bands at 8 k-points) to 4.3 min (bands at 14 k-points) on 32 vCPUs (Intel Xeon), summing to 10 min.", "PBEsol+U single point, 2 runs (36 atoms, 4 k-points, spin-polarised): 23 to 25 s each on 4 vCPUs (Intel Xeon).", "PBEsol+U search for the lowest filling of the orbitals (36 atoms, 4 k-points, spin-polarised, light settings): 55 s on 4 vCPUs (Intel Xeon).", "r²SCAN+rVV10 single point with independent-particle optics (36 atoms, 128 k-points, 347 bands, k·p interpolation between the k-points, spin-polarised): 14 min on 16 vCPUs (Intel Xeon).", "r²SCAN+rVV10 single point with independent-particle optics (36 atoms, 128 k-points, 1 k-point for the optics, 45 empty bands, spin-polarised): 4.9 min on 16 vCPUs (Intel Xeon).", "Together these used 10 vCPU-hours."]}}